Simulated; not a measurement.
{"material": "amorphous Si₇₂Al₂₃Ge₅ oxide", "family": "silicate glasses and oxynitrides", "design": {"base": "Si", "second": "Ge", "second_percent": 5, "third": "Al", "third_percent": 23, "fourth": null, "fourth_percent": 0, "nitrogen": 0}, "nominal_atomic_percent": {"Al": 7.97, "Ge": 1.73, "O": 65.34, "Si": 24.96}, "method": "One cell of this glass, which learned potentials quenched from the melt and DFT then relaxed. One cell's values scatter about the glass's. Springs kept the hot anions from pairing. So fast a quench leaves more disorder than a real glass has, and the composition may really crystallise or unmix. VASP then calculated the cells in r²SCAN+rVV10 at one k-point, without spin. A cell counts as relaxed if no force is over 0.15 eV/Å. A learned potential proposes how the ions follow a strain or a field, and directions in which it slides are pinned. That can leave one cell's modulus a fifth too high. The moduli are Voigt's averages, an upper bound. Neighbours are counted within 1.32 times the cation's usual distance to its three nearest anions, and their means are over the cations. The mean bond length averages each kind of bond's median. The formation energy is from the elements' crystals and molecules, whose runs had their own cutoff and k-meshes, with no correction. The electrons' responses are plain r²SCAN's. The spectrum is of independent electrons on a finer mesh, with the empty bands raised by HSE06's shift. Tauc's line is fitted where α is 30,000 to 200,000 per cm, and no gap is given where it ends well below the cells' lowest transitions. The index is at 633 nm, from ε∞ in a finite field, with that spectrum's dispersion.", "check_against_measurements": {"summary": "Against measurements on dense films and bulk glasses of oxides and oxynitrides, this method's mean error, and its root-mean-square error in a change, were: density 1% low and 5% (45 cases); Young's modulus 18% low and 21% (29 cases); index 1% high and 3% (34 cases); dielectric constant κ 3% low and 37% (76 cases); Tauc gap 13% low and 23% (31 cases, and 1 with no value). Over amorphous materials of all sorts, they were 1% high and 2% for 50 bond lengths, and 1% high and 13% for 53 coordination numbers. No formation energy or thermal conductivity was compared.", "properties": {"density": {"bar": "met", "least_change_taken_as_resolved": "12%"}, "Young's modulus": {"bar": "missed, with an error in a change of 21% (23% among films), against a bar of 11% and 64% for predicting no change", "least_change_taken_as_resolved": "26%"}, "refractive index": {"bar": "missed, with an error in a change of 4.1% among films, against a bar of 3.5% and 19% for predicting no change", "least_change_taken_as_resolved": "7%"}, "dielectric constant κ": {"bar": "missed, with an error in a change of 37% (45% among films), against a bar of 15% and 90% for predicting no change", "least_change_taken_as_resolved": "57%"}, "Tauc gap": {"bar": "missed, with an error in a change of 23%, against a bar of 9% and 39% for predicting no change", "least_change_taken_as_resolved": "26%"}, "mean bond length": {"bar": "missed, with an error in a change of 2.7% among films, against a bar of 2% and 22% for predicting no change", "least_change_taken_as_resolved": "4%"}, "mean coordination number": {"bar": "missed, with an error in a change of 13% (15% among films), against a bar of 10% and 69% for predicting no change", "least_change_taken_as_resolved": "17%"}}}, "atoms_in_the_cell": {"Al": 8, "Ge": 2, "O": 66, "Si": 25}, "density_g_per_cm3": 2.355, "youngs_modulus_gpa": 57.244, "mean_coordination": 4.0, "mean_bond_length_angstrom": 1.652, "formation_energy_ev_per_atom": -2.891, "static_dielectric_constant": 4.317, "refractive_index": 1.492, "tauc_gap_ev": 5.944, "bulk_modulus_gpa": 35.66, "shear_modulus_gpa": 23.224, "electronic_dielectric_constant": 2.202, "hse06_gap_between_levels_at_gamma_ev": 6.088, "failures": [], "structure_from_the_learned_potential": {"cubic_cell_side_angstrom": 11.46, "positions_angstrom": {"Al": [[7.823, 0.692, 8.625], [6.512, 8.23, 9.736], [2.731, 10.692, 8.31], [7.242, 5.956, 4.259], [0.931, 7.369, 5.426], [6.609, 11.17, 11.087], [10.963, 4.092, 2.95], [9.207, 11.054, 5.755]], "Ge": [[3.77, 7.678, 7.976], [0.174, 1.488, 1.385]], "O": [[8.472, 10.872, 7.469], [6.039, 0.456, 4.153], [10.623, 1.013, 9.697], [4.85, 9.98, 2.915], [4.547, 2.165, 5.364], [9.502, 8.351, 7.715], [8.194, 0.409, 10.441], [0.782, 4.76, 3.863], [11.335, 7.423, 4.12], [3.535, 6.888, 0.246], [1.45, 0.875, 5.4], [0.059, 3.189, 1.584], [6.926, 4.891, 2.896], [3.928, 4.8, 10.16], [8.746, 0.822, 4.68], [8.769, 2.078, 8.246], [8.306, 9.414, 5.556], [2.625, 6.748, 9.0], [0.432, 0.705, 2.935], [10.346, 5.848, 2.179], [11.094, 1.655, 7.138], [4.812, 7.038, 6.759], [6.416, 9.528, 10.807], [7.074, 5.919, 7.829], [10.069, 0.878, 0.849], [2.382, 10.535, 3.687], [6.396, 4.314, 9.78], [6.298, 1.259, 6.94], [9.158, 8.245, 3.149], [0.519, 7.893, 6.954], [0.031, 8.483, 9.47], [6.154, 0.44, 9.282], [8.847, 4.766, 9.535], [4.874, 7.405, 9.504], [7.733, 2.353, 2.503], [2.334, 6.486, 5.118], [10.801, 6.15, 8.492], [4.642, 2.462, 8.975], [10.933, 5.315, 11.018], [1.336, 0.902, 0.216], [3.924, 0.303, 7.646], [4.819, 4.623, 7.654], [1.169, 11.094, 7.768], [10.466, 7.822, 0.358], [10.862, 10.793, 5.859], [3.221, 9.192, 7.566], [3.002, 5.764, 2.639], [2.836, 8.341, 2.336], [0.938, 9.701, 0.165], [6.805, 7.648, 4.195], [3.199, 4.077, 4.538], [9.014, 5.973, 4.427], [1.148, 6.636, 1.097], [7.082, 2.757, 4.731], [6.236, 5.247, 5.459], [6.914, 8.811, 8.079], [7.446, 10.085, 3.133], [9.958, 10.136, 10.795], [2.835, 1.679, 3.351], [9.813, 3.179, 3.888], [5.044, 2.968, 2.912], [10.994, 3.535, 8.989], [6.269, 0.135, 1.306], [2.788, 10.79, 10.036], [3.122, 10.698, 1.149], [7.419, 6.841, 10.234]], "Si": [[3.297, 9.874, 2.515], [6.581, 3.374, 3.075], [1.754, 0.566, 3.861], [6.019, 1.551, 5.338], [9.778, 0.271, 10.851], [10.427, 4.956, 9.509], [2.644, 6.929, 1.598], [4.942, 4.024, 9.148], [5.115, 1.126, 8.198], [3.692, 6.398, 10.198], [0.444, 0.347, 6.568], [10.367, 2.113, 8.505], [6.128, 10.962, 2.785], [2.043, 10.905, 11.423], [8.584, 2.197, 3.916], [5.756, 5.707, 6.885], [11.078, 6.384, 0.742], [7.865, 8.791, 3.964], [7.442, 5.501, 9.368], [3.847, 2.732, 4.015], [10.955, 7.725, 8.155], [8.218, 9.204, 7.303], [9.964, 6.888, 3.532], [11.107, 9.03, 10.935], [2.285, 5.292, 4.031]]}}, "structure_relaxed_by_dft": {"cubic_cell_side_angstrom": 11.432, "positions_angstrom": {"Al": [[7.783, 0.697, 8.587], [6.48, 8.217, 9.715], [2.719, 10.655, 8.289], [7.228, 5.939, 4.238], [0.948, 7.394, 5.4], [6.576, 11.161, 11.056], [10.951, 4.09, 2.939], [9.192, 11.01, 5.746]], "Ge": [[3.75, 7.646, 7.929], [0.182, 1.487, 1.378]], "O": [[8.446, 10.841, 7.451], [6.032, 0.458, 4.151], [10.586, 1.015, 9.674], [4.84, 9.952, 2.926], [4.558, 2.17, 5.374], [9.469, 8.324, 7.706], [8.156, 0.42, 10.412], [0.795, 4.766, 3.843], [11.318, 7.423, 4.103], [3.522, 6.89, 0.239], [1.449, 0.876, 5.406], [0.072, 3.191, 1.568], [6.943, 4.878, 2.872], [3.91, 4.791, 10.137], [8.737, 0.809, 4.677], [8.728, 2.086, 8.223], [8.281, 9.38, 5.54], [2.598, 6.727, 8.963], [0.435, 0.708, 2.933], [10.321, 5.829, 2.18], [11.04, 1.632, 7.111], [4.798, 7.013, 6.717], [6.388, 9.515, 10.785], [7.061, 5.889, 7.79], [10.041, 0.877, 0.856], [2.371, 10.501, 3.705], [6.375, 4.295, 9.742], [6.301, 1.249, 6.948], [9.138, 8.23, 3.128], [0.517, 7.894, 6.928], [0.033, 8.468, 9.451], [6.12, 0.427, 9.273], [8.828, 4.755, 9.513], [4.85, 7.39, 9.465], [7.731, 2.332, 2.498], [2.342, 6.494, 5.11], [10.783, 6.137, 8.466], [4.612, 2.445, 8.955], [10.911, 5.298, 10.992], [1.341, 0.906, 0.203], [3.91, 0.284, 7.608], [4.795, 4.607, 7.627], [1.152, 11.065, 7.776], [10.442, 7.805, 0.368], [10.847, 10.735, 5.84], [3.197, 9.162, 7.527], [3.026, 5.746, 2.636], [2.814, 8.32, 2.344], [0.934, 9.685, 0.168], [6.783, 7.625, 4.17], [3.198, 4.071, 4.552], [8.997, 5.971, 4.432], [1.148, 6.606, 1.11], [7.091, 2.752, 4.726], [6.217, 5.212, 5.423], [6.873, 8.783, 8.057], [7.433, 10.07, 3.117], [9.916, 10.114, 10.769], [2.842, 1.67, 3.357], [9.809, 3.173, 3.879], [5.043, 2.963, 2.92], [10.976, 3.525, 8.954], [6.233, 0.156, 1.302], [2.808, 10.751, 10.014], [3.112, 10.68, 1.167], [7.389, 6.827, 10.201]], "Si": [[3.287, 9.848, 2.529], [6.582, 3.365, 3.056], [1.752, 0.564, 3.866], [6.027, 1.549, 5.34], [9.736, 0.278, 10.828], [10.409, 4.943, 9.48], [2.645, 6.91, 1.599], [4.913, 4.008, 9.122], [5.088, 1.111, 8.184], [3.668, 6.389, 10.166], [0.438, 0.333, 6.56], [10.328, 2.11, 8.479], [6.111, 10.943, 2.778], [2.05, 10.879, 11.397], [8.584, 2.186, 3.914], [5.741, 5.678, 6.85], [11.053, 6.365, 0.744], [7.841, 8.771, 3.944], [7.423, 5.484, 9.337], [3.848, 2.728, 4.025], [10.93, 7.712, 8.133], [8.184, 9.173, 7.286], [9.943, 6.878, 3.525], [11.074, 9.016, 10.912], [2.299, 5.29, 4.03]]}}, "run_times": ["melt and quench on the learned potential PET-MAD-S 1.6 (with VASP's single points, to correct its pressure), 6 runs (98 to 101 atoms): 7,465 to 9,747 s each on 4 vCPUs (AMD EPYC).", "r²SCAN+rVV10 relaxation in VASP, 6 runs (98 to 101 atoms): 456 to 2,684 s each on 16 vCPUs (AMD EPYC, Intel Xeon).", "r²SCAN response to a field in VASP, 4 runs (98 to 101 atoms): 985 to 1,857 s each on 16 vCPUs (AMD EPYC, Intel Xeon).", "r²SCAN response to a field in VASP (again, by damped steps, as the Born charges had missed their sum rule), 3 runs (98 to 101 atoms): 1,079 to 2,150 s each on 16 vCPUs (AMD EPYC, Intel Xeon).", "r²SCAN+rVV10 force constants in VASP, 4 runs (98 to 101 atoms): 909 to 1,466 s each on 16 vCPUs (AMD EPYC).", "r²SCAN+rVV10 elastic constants in VASP, 6 runs (98 to 101 atoms): 1,440 to 21,163 s each on 16 vCPUs (AMD EPYC, Intel Xeon).", "HSE06 levels in VASP, 4 runs (98 to 101 atoms): 104 to 380 s each on 16 vCPUs (AMD EPYC, Intel Xeon).", "r²SCAN optical spectrum in VASP, 4 runs (98 to 101 atoms): 369 to 807 s each on 16 vCPUs (AMD EPYC, Intel Xeon)."]}